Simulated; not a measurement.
{"formula": "MoGa4", "space_group": "Im-3m", "property": "plasma frequency and Fermi velocity", "method": {"name": "r²SCAN", "program": "The DFT code and BoltzTraP2 26.3.1", "known_error": "In our tests on 28 metals, its plasma frequencies missed the measured ones by 13% in the median and were mostly too high, most of all in the magnets Fe and FeSn, at 1.7 and 2.6 times the measured."}, "notes": ["BoltzTraP2 interpolated the bands from 511 irreducible k-points. The sums over the Fermi surface are at 300 K, without spin–orbit coupling. The plasma frequency is Drude's, unscreened. All electrons are taken to have one mean free path λ, which isn't calculated. Correlations that make electrons heavier are left out."], "caution": "Some of these results are doubtful; see the notes after them.", "structure": {"cell": {"a": 5.835}, "sites": [["Mo", "2a", 0, 0, 0], ["Ga", "8c", 0.25, 0.25, 0.25]], "relaxed_in": "r²SCAN", "starting_structure": "a calculated one, made by putting other elements into a structure from the Materials Project or the Crystallography Open Database and relaxing it with the learned potential PET-OMat"}, "values": {"plasma_frequency_eV": 0.9, "rms_fermi_velocity_1e5_m_per_s": 3.82, "resistivity_times_mean_free_path_1e-16_ohm_m2": 245}, "ground_state": {"method": "r²SCAN", "program": "dft", "energy_above_hull_meV_per_atom": 0, "magnetic_order": "none"}, "notes_on_the_results": {"notes": ["On their own k-mesh, these sums have 0.043 states per eV and atom at the Fermi level.", "In this method it has few carriers, whose number rests on a slight overlap of the bands, so these figures are only rough.", "The remaining notes are on the crystal's structure and ground state.", "Learned potentials relaxed some other structures of this formula and put them higher, and DFT didn't calculate them, so one may still be lower.", "The ground state's bands, in r²SCAN, touch or overlap only slightly, and that functional can close a real gap."]}, "run_times": {"this_property": ["r²SCAN single point with band energies, 6 runs (5 atoms, 8×8×8 k-mesh): from 8 s (bands at 35 k-points) to 16 s (bands at 195 k-points) on 4 vCPUs (AMD EPYC), summing to 71 s.", "r²SCAN single point with band energies (5 atoms, 8×8×8 k-mesh, bands at 511 k-points): 10 s on 16 vCPUs (AMD EPYC).", "BoltzTraP2, band interpolation and Boltzmann transport, 4 runs (5 atoms, 8 bands): from 5 s (35 irreducible k-points) to 8 s (511 irreducible k-points) on 4 vCPUs (Intel Xeon), summing to 24 s.", "Together these used 9.0 vCPU-minutes."]}}